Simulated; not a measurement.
{"formula": "Ga8BiAs7", "space_group": "F-43m", "property": "band gap under pressure", "method": {"name": "r²SCAN, from cells of slightly less and more volume with the shape and atoms relaxed, at 0 K", "program": "dft", "known_error": "In our tests of r²SCAN on nine mostly stiff crystals without moments, the gap's dE/d ln V was on average 1.0 eV from the measured one and its dE/dP 7 meV per GPa, though a soft crystal's error per GPa can be many times that."}, "notes": ["The remaining notes are on the crystal's structure and ground state.", "Without spin–orbit coupling, the gap in r²SCAN of a compound of Pb, Bi or Po can be far wider than the real one, as it is in PbTe and Bi₂Te₃.", "With spin–orbit coupling a gap in r²SCAN is usually too narrow, so it needn't be nearer the real one than the gap without."], "caution": "Some of these results are doubtful; see the notes after them.", "values": {"gap_slope_with_pressure_meV_per_GPa": 91.9, "gap_slope_with_log_volume_eV": -6.14, "least_direct_gap_slope_with_log_volume_eV": null, "hydrostatic_bulk_modulus_GPa": 66.8}, "structure": {"cell": {"a": 11.507}, "sites": [["Ga", "16e", 0.1312, 0.1312, 0.1312], ["Ga", "16e", 0.6246, 0.6246, 0.6246], ["Bi", "4a", 0, 0, 0], ["As", "4b", 0.5, 0.5, 0.5], ["As", "24g", 0.0001, 0.25, 0.25]], "relaxed_in": "r²SCAN", "starting_structure": "an ordered model of a disordered alloy, made by putting other elements into a structure from the Materials Project or the Crystallography Open Database and relaxing it with the learned potential PET-OMat"}, "ground_state": {"method": "r²SCAN", "program": "dft", "energy_above_hull_meV_per_atom": 37, "band_gap_eV": 0.22, "band_gap_with_spin_orbit_eV": 0.0, "magnetic_order": "none"}, "notes_on_the_results": {"notes": ["With 1% less and more volume (steps of 0.01 in ln V), and the shape and atoms relaxed, the pressure changes by +0.68 and −0.65 GPa, which is a bulk modulus of 66.8 GPa.", "The r²SCAN gap changes by +61 meV when squeezed and by −62 meV when stretched, so dE/d ln V is −6.14 eV and dE/dP is 91.9 meV per GPa.", "The least direct gap is given no slope, since the cell folds the bands of a smaller one.", "Spin–orbit coupling closes the gap in r²SCAN, so these values, which leave it out, may be far off."]}, "run_times": {"this_property": ["r²SCAN relaxation in a fixed cell, 3 runs (16 atoms, 5×5×5 k-mesh): from 11 s (2 steps) to 16 s (3 steps) on 16 vCPUs (AMD EPYC), summing to 39 s.", "r²SCAN single point with band energies, 3 runs (16 atoms, 4×4×4 k-mesh, bands at 32 k-points): 35 to 54 s each on 4 vCPUs, summing to 2.1 min.", "Together these used 19 vCPU-minutes."]}}